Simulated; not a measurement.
{"series": "Ions by the loss of Cl from HfHClₙ, in the gas", "what_changes": "the number of Cl ligands, n", "about": "These values are gathered from the members' own records, and the series may have further members that aren't given here. A pair of members is compared in the methods that have both. The methods disagree on it if two put it in opposite orders, each by more than any stated margin, and it's otherwise too close to tell if one is within that margin. Signs are counted likewise. A percentage is null where the mean size is within the margin. Agreement between methods doesn't show that they're right.", "quantities": [{"quantity": "the threshold at 0 K of dissociative attachment, with the electron on what is lost, in eV", "methods_and_checks": ["A threshold is the least energy that an electron has to bring for the parts at rest, with no barrier or resonance calculated, and a negative one means that the step gives out energy. Single points in PySCF, in a triple-zeta basis with diffuse functions (quadruple zeta for CCSD(T)), on ωB97X-D3(BJ) structures, with a shared spin–orbit shift and, unless the value is vertical, zero-point energy. A member may never have been made. Each ion has the lowest form that any start reached. Other isomers weren't searched for, and may lie lower. Thresholds of attachment aren't checked against measurements."], "members": [{"member": "e⁻ + HfHCl → HfH + Cl⁻", "note": "In ωB97M-V, HfHCl is a mixture of spins (⟨S²⟩ is 0.26, against 0.00 for a pure singlet), and no energy is corrected for that.", "ωB97M-V": 1.61, "PBE0-D3(BJ)": 1.73, "r²SCAN-D4": 1.75, "B2GP-PLYP-D3(BJ)": 1.7, "CCSD(T)": 1.6}, {"member": "e⁻ + HfHCl2 → HfHCl + Cl⁻", "note": "In ωB97M-V, HfHCl is a mixture of spins (⟨S²⟩ is 0.26, against 0.00 for a pure singlet), and no energy is corrected for that.", "ωB97M-V": 1.72, "PBE0-D3(BJ)": 1.88, "r²SCAN-D4": 1.97, "B2GP-PLYP-D3(BJ)": 1.93, "CCSD(T)": 1.78}, {"member": "e⁻ + HfHCl3 → HfHCl2 + Cl⁻", "ωB97M-V": 1.82, "PBE0-D3(BJ)": 1.83, "r²SCAN-D4": 1.85, "B2GP-PLYP-D3(BJ)": 1.92, "CCSD(T)": 1.86}], "agreement": {"margin": 0.05, "all methods": {"on_each_member's_sign": {"agree": 3, "disagree": 0}, "on_each_pair's_order": {"agree": 2, "disagree": 1}}, "PBE0-D3(BJ) against ωB97M-V": {"on_each_member's_sign": {"agree": 3, "disagree": 0}, "on_each_pair's_order": {"agree": 2, "disagree": 0, "too_close_to_tell": 1}, "mean_difference": 0.0967, "mean_absolute_difference_as_percent_of_the_mean_size": 5.6, "mean_absolute_difference_in_changes_between_members_as_percent_of_their_mean_size": 71.4}, "r²SCAN-D4 against ωB97M-V": {"on_each_member's_sign": {"agree": 3, "disagree": 0}, "on_each_pair's_order": {"agree": 2, "disagree": 1}, "mean_difference": 0.14, "mean_absolute_difference_as_percent_of_the_mean_size": 8.2, "mean_absolute_difference_in_changes_between_members_as_percent_of_their_mean_size": 104.8}, "B2GP-PLYP-D3(BJ) against ωB97M-V": {"on_each_member's_sign": {"agree": 3, "disagree": 0}, "on_each_pair's_order": {"agree": 2, "disagree": 0, "too_close_to_tell": 1}, "mean_difference": 0.133, "mean_absolute_difference_as_percent_of_the_mean_size": 7.8, "mean_absolute_difference_in_changes_between_members_as_percent_of_their_mean_size": 57.1}, "CCSD(T) against ωB97M-V": {"on_each_member's_sign": {"agree": 3, "disagree": 0}, "on_each_pair's_order": {"agree": 3, "disagree": 0}, "mean_difference": 0.03, "mean_absolute_difference_as_percent_of_the_mean_size": 2.1, "mean_absolute_difference_in_changes_between_members_as_percent_of_their_mean_size": 33.3}}}, {"quantity": "the threshold at 0 K of dissociative ionisation, in eV", "methods_and_checks": ["A threshold is the least energy that an electron has to bring for the parts at rest, with no barrier or resonance calculated, and a negative one means that the step gives out energy. Single points in PySCF, in a triple-zeta basis with diffuse functions (quadruple zeta for CCSD(T)), on ωB97X-D3(BJ) structures, with a shared spin–orbit shift and, unless the value is vertical, zero-point energy. A member may never have been made. Each ion has the lowest form that any start reached. Other isomers weren't searched for, and may lie lower. The check that follows covers only the members that are marked as within it. On 16 measured thresholds of dissociative ionisation (of halomethanes, three hydrides and three carbonyls), ωB97M-V is off by a mean of 0.25 eV (2.1%), which passes the limit of 3% that was set beforehand, as do its trends."], "members": [{"member": "e⁻ + HfHCl → HfH⁺ + Cl + 2 e⁻", "note": "In ωB97M-V, HfHCl is a mixture of spins (⟨S²⟩ is 0.26, against 0.00 for a pure singlet), and no energy is corrected for that. In ωB97M-V, HfH⁺ is a mixture of spins (⟨S²⟩ is 0.50, against 0.00 for a pure singlet), and no energy is corrected for that.", "ωB97M-V": 11.97, "PBE0-D3(BJ)": 12.0, "r²SCAN-D4": 12.1, "B2GP-PLYP-D3(BJ)": 11.96, "CCSD(T)": 11.98}, {"member": "e⁻ + HfHCl2 → HfHCl⁺ + Cl + 2 e⁻", "ωB97M-V": 12.58, "PBE0-D3(BJ)": 12.53, "r²SCAN-D4": 12.66, "B2GP-PLYP-D3(BJ)": 12.57, "CCSD(T)": 12.58}, {"member": "e⁻ + HfHCl3 → HfHCl2⁺ + Cl + 2 e⁻", "ωB97M-V": 12.98, "PBE0-D3(BJ)": 12.9, "r²SCAN-D4": 13.01, "B2GP-PLYP-D3(BJ)": 12.98, "CCSD(T)": 12.97}], "agreement": {"margin": 0.05, "all methods": {"on_each_member's_sign": {"agree": 3, "disagree": 0}, "on_each_pair's_order": {"agree": 3, "disagree": 0}}, "PBE0-D3(BJ) against ωB97M-V": {"on_each_member's_sign": {"agree": 3, "disagree": 0}, "on_each_pair's_order": {"agree": 3, "disagree": 0}, "mean_difference": -0.0333, "mean_absolute_difference_as_percent_of_the_mean_size": 0.4, "mean_absolute_difference_in_changes_between_members_as_percent_of_their_mean_size": 10.9}, "r²SCAN-D4 against ωB97M-V": {"on_each_member's_sign": {"agree": 3, "disagree": 0}, "on_each_pair's_order": {"agree": 3, "disagree": 0}, "mean_difference": 0.08, "mean_absolute_difference_as_percent_of_the_mean_size": 0.6, "mean_absolute_difference_in_changes_between_members_as_percent_of_their_mean_size": 9.9}, "B2GP-PLYP-D3(BJ) against ωB97M-V": {"on_each_member's_sign": {"agree": 3, "disagree": 0}, "on_each_pair's_order": {"agree": 3, "disagree": 0}, "mean_difference": -0.00667, "mean_absolute_difference_as_percent_of_the_mean_size": 0.1, "mean_absolute_difference_in_changes_between_members_as_percent_of_their_mean_size": 1.0}, "CCSD(T) against ωB97M-V": {"on_each_member's_sign": {"agree": 3, "disagree": 0}, "on_each_pair's_order": {"agree": 3, "disagree": 0}, "mean_difference": 0.0, "mean_absolute_difference_as_percent_of_the_mean_size": 0.1, "mean_absolute_difference_in_changes_between_members_as_percent_of_their_mean_size": 2.0}}}, {"quantity": "the threshold at 0 K of dissociative attachment, with the electron on what remains, in eV", "methods_and_checks": ["A threshold is the least energy that an electron has to bring for the parts at rest, with no barrier or resonance calculated, and a negative one means that the step gives out energy. Single points in PySCF, in a triple-zeta basis with diffuse functions (quadruple zeta for CCSD(T)), on ωB97X-D3(BJ) structures, with a shared spin–orbit shift and, unless the value is vertical, zero-point energy. A member may never have been made. Each ion has the lowest form that any start reached. Other isomers weren't searched for, and may lie lower. Thresholds of attachment aren't checked against measurements."], "members": [{"member": "e⁻ + HfHCl → HfH⁻ + Cl", "note": "In ωB97M-V, HfHCl is a mixture of spins (⟨S²⟩ is 0.26, against 0.00 for a pure singlet), and no energy is corrected for that.", "ωB97M-V": 4.98, "PBE0-D3(BJ)": 4.8, "r²SCAN-D4": 4.81, "B2GP-PLYP-D3(BJ)": 4.98, "CCSD(T)": 4.82}, {"member": "e⁻ + HfHCl2 → HfHCl⁻ + Cl", "ωB97M-V": 4.36, "PBE0-D3(BJ)": 4.48, "r²SCAN-D4": 4.64, "B2GP-PLYP-D3(BJ)": 4.43, "CCSD(T)": 4.27}, {"member": "e⁻ + HfHCl3 → HfHCl2⁻ + Cl", "ωB97M-V": 4.36, "PBE0-D3(BJ)": 4.34, "r²SCAN-D4": 4.38, "B2GP-PLYP-D3(BJ)": 4.37, "CCSD(T)": 4.19}], "agreement": {"margin": 0.05, "all methods": {"on_each_member's_sign": {"agree": 3, "disagree": 0}, "on_each_pair's_order": {"agree": 2, "disagree": 0, "too_close_to_tell": 1}}, "PBE0-D3(BJ) against ωB97M-V": {"on_each_member's_sign": {"agree": 3, "disagree": 0}, "on_each_pair's_order": {"agree": 2, "disagree": 0, "too_close_to_tell": 1}, "mean_difference": -0.0267, "mean_absolute_difference_as_percent_of_the_mean_size": 2.3, "mean_absolute_difference_in_changes_between_members_as_percent_of_their_mean_size": 48.4}, "r²SCAN-D4 against ωB97M-V": {"on_each_member's_sign": {"agree": 3, "disagree": 0}, "on_each_pair's_order": {"agree": 2, "disagree": 0, "too_close_to_tell": 1}, "mean_difference": 0.0433, "mean_absolute_difference_as_percent_of_the_mean_size": 3.4, "mean_absolute_difference_in_changes_between_members_as_percent_of_their_mean_size": 72.6}, "B2GP-PLYP-D3(BJ) against ωB97M-V": {"on_each_member's_sign": {"agree": 3, "disagree": 0}, "on_each_pair's_order": {"agree": 2, "disagree": 0, "too_close_to_tell": 1}, "mean_difference": 0.0267, "mean_absolute_difference_as_percent_of_the_mean_size": 0.6, "mean_absolute_difference_in_changes_between_members_as_percent_of_their_mean_size": 11.3}, "CCSD(T) against ωB97M-V": {"on_each_member's_sign": {"agree": 3, "disagree": 0}, "on_each_pair's_order": {"agree": 2, "disagree": 0, "too_close_to_tell": 1}, "mean_difference": -0.14, "mean_absolute_difference_as_percent_of_the_mean_size": 3.1, "mean_absolute_difference_in_changes_between_members_as_percent_of_their_mean_size": 12.9}}}]}